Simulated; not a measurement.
{"formula": "Ni3GeAs", "space_group": "Pmmn", "property": "relaxed structure and formation energy", "method": {"name": "r²SCAN", "program": "dft", "known_error": "On compounds other than oxides and halides in our tests, it missed measured formation enthalpies by 0.06 eV per atom and volumes by 1.6% on average. Its competing phases and elements may have used any of our builds. Put on one zero, their energies agreed within 0.13 meV per atom in nine of ten, but about one magnetic run in fifty ended in another state."}, "notes": ["A learned potential took the relaxation's first steps, and DFT finished it. No distortion of lower symmetry was looked for, except any that an order of spins or orbitals brings, so the crystal may be unstable against one.", "The hull is built from a list of measured and predicted phases of these elements, in the same method. Most of those were relaxed by a learned potential and then loosely by DFT, which in a few left the potential's cell as it was.", "In our tests the cohesive energies of 22 transition metals missed by 0.4 eV per atom on average, and a compound carries its elements' errors in proportion.", "The states at the Fermi level are averaged over about 0.1 eV.", "A label such as Ni1 counts that element's sites, in the structure's order.", "The formation energy is relative to ferromagnetic fcc Ni, diamond Ge and black As (not its usual form).", "Our list of phases has no other structure of this formula, so none was compared."], "values": {"formation_energy_eV_per_atom": -0.229, "energy_above_hull_meV_per_atom": 59, "cohesive_energy_eV_per_atom": 4.37, "band_gap_eV": 0.0, "states_at_fermi_level_per_eV_per_atom": 0.51, "unenhanced_sommerfeld_coefficient_mJ_per_K2_per_mol_of_atoms": 1.21, "density_g_per_cm3": 8.53, "volume_Å3_per_atom": 12.61, "magnetic_order": "none", "dimensions_of_bonding": 3, "is_polar": false, "nearest_neighbours_Å": {"Ni–As": 2.3, "Ni–Ge": 2.31}, "neighbours": {"Ni1": "1 As at 2.30 Å, 4 Ge (2 at 2.31 and 2 at 2.53 Å) and 6 Ni (4 at 2.60 and 2 at 2.66 Å)", "Ni2": "3 As (1 at 2.36 and 2 at 2.49 Å), 3 Ge (2 at 2.48 and 1 at 2.90 Å) and 5 Ni at 2.51 to 2.66 Å", "Ge": "10 Ni (8 at 2.31 to 2.53 and 2 at 2.90 Å)", "As": "7 Ni (1 at 2.30, 2 at 2.36 and 4 at 2.49 Å)"}, "shortest_distances_of_other_pairs_Å": {"Ge–Ge": 3.53}, "lowest_mixture_of_other_formulas": [{"formula": "Ni11As8", "space_group": "P4_12_12", "share_of_atoms": 0.475, "formation_energy_eV_per_atom": -0.309, "structure_is_from": "the Materials Project"}, {"formula": "Ni5Ge3", "space_group": "C2/c", "share_of_atoms": 0.4, "formation_energy_eV_per_atom": -0.27, "structure_is_from": "the Materials Project"}, {"formula": "Ni3Ge2", "space_group": "Pnma", "share_of_atoms": 0.125, "formation_energy_eV_per_atom": -0.271, "structure_is_by_analogy": true}], "energy_above_that_mixture_meV_per_atom": 59}, "structure": {"origin_choice": 2, "cell": {"a": 3.764, "b": 5.035, "c": 6.651}, "sites": [["Ni", "2a", 0.25, 0.25, 0.0803], ["Ni", "4e", 0.25, 0.4995, 0.7273], ["Ge", "2b", 0.25, 0.75, 0.12], ["As", "2a", 0.25, 0.25, 0.4264]], "relaxed_in": "r²SCAN", "before_relaxation": {"source": "a calculated one from the Alexandria database", "space_group": "Pmmn", "origin_choice": 2, "cell": {"a": 3.808, "b": 5.062, "c": 6.759}, "sites": [["Ni", "2a", 0.25, 0.25, 0.0797], ["Ni", "4e", 0.25, 0.5004, 0.7281], ["Ge", "2b", 0.25, 0.75, 0.1221], ["As", "2a", 0.25, 0.25, 0.4275]]}}, "notes_on_the_results": {"notes": ["Through its 1 As, Ni1 shares corners with 6 Ni (Ni–As–Ni 66 to 148°). Through its 3 As, Ni2 shares edges with 3 Ni, and corners with 12 Ni (Ni–As–Ni 64 to 148°). That count leaves out Ge.", "No lower state came from starting with parallel or opposed spins."]}, "run_times": {"relaxation_and_ground_state": ["The learned potential PET-OMat, first guess at the structure, which DFT may not use (10 atoms): 9 s on 4 vCPUs (AMD EPYC).", "r²SCAN single point, 10 runs (10 atoms): from 9 s (240 k-points, light settings) to 34 s (240 k-points, spin-polarised, light settings) on 4 vCPUs (Intel Xeon), summing to 3.3 min.", "r²SCAN single point, 3 runs (spin-polarised, light settings): from 9 s (20 atoms, 140 k-points) to 25 s (20 atoms, 144 k-points) on 16 vCPUs, summing to 44 s.", "r²SCAN relaxation, 2 runs (10 atoms): 8 s (700 k-points, 4 steps) and 12 s (280 k-points, 5 steps) on 16 vCPUs.", "r²SCAN single point with band energies (10 atoms, 360 k-points, bands at 310 k-points): 13 s on 16 vCPUs (Intel Xeon).", "Together these used 34 vCPU-minutes."]}}